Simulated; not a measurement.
{"formula": "Y2MgCo5B2", "space_group": "P4/mbm", "property": "magnetic ground state among collinear orders", "method": {"name": "r²SCAN", "program": "dft", "known_error": "On metals of V to Ni other than oxides and halides in our tests, it told rightly whether a magnet has a net moment or is an antiferromagnet in 82 of 96, made strong magnets' net moments 14% too large on average, and gave moments to 13 of 22 that have no magnetic order. Its competing phases and elements may have used any of our builds. Put on one zero, their energies agreed within 0.13 meV per atom in nine of ten, but about one magnetic run in fifty ended in another state."}, "notes": ["The moments are spins alone, and a site's is that within a sphere whose radius is about 0.4 of its atom's shortest bond.", "A label such as Co1 counts that element's sites, in the structure's order.", "Moments that are too large can reverse the polarisation's sign, as they do in iron.", "r²SCAN puts the magnetic metals Cr, Fe and Co too low in energy beside many of their compounds, so one that has been made can seem unstable, most of all where that element is among its competing phases.", "In our tests r²SCAN made most magnetic metals' net moments too large, a few by over half. A weak moment can be several times too large, and even a large one may not be real."], "caution": "Some of these results are doubtful; see the notes after them.", "values": {"magnetic_order": "ferrimagnetic", "kind_of_order_is_decided_in_this_method": false, "net_moment_μB_per_formula_unit": 0.26, "magnetisation_T": 0.023, "site_moments_μB": {"Co1": 0.63, "Co2": [0.66, -0.79]}, "spin_polarisation_at_fermi_level_percent": -15, "list_of_orders": [{"order": "spins opposed in 3/4 of the Co1–Co2 pairs at 2.50 Å and all of the Co2–Co2 pairs at 4.54 Å", "energy_meV_per_magnetic_atom": -16.5}, {"order": "spins opposed in 3/4 of the Co1–Co2 pairs at 2.50 Å and half of the Co2–Co2 pairs at 4.54 Å", "energy_meV_per_magnetic_atom": -16.2}, {"order": "the ground state's order (spins opposed in half of the Co1–Co2 pairs at 2.50 Å and none of the Co2–Co2 pairs at 4.54 Å)", "energy_meV_per_magnetic_atom": -15.8}, {"order": "spins opposed in all of the Co1–Co2 pairs at 2.50 Å and none of the Co2–Co2 pairs at 4.54 Å", "energy_meV_per_magnetic_atom": -13.8}, {"order": "parallel spins (0.4 μB on Co)", "energy_meV_per_magnetic_atom": 0}]}, "structure": {"cell": {"a": 9.218, "c": 3.035}, "sites": [["Y", "4g", 0.1781, 0.6781, 0], ["Mg", "2a", 0, 0, 0], ["Co", "2c", 0, 0.5, 0.5], ["Co", "8j", 0.0694, 0.2367, 0.5], ["B", "4g", 0.3829, 0.8829, 0]], "relaxed_in": "r²SCAN", "starting_structure": "a guess, made by putting other elements into a known structure and scaling its cell"}, "ground_state": {"method": "r²SCAN", "program": "dft", "energy_above_hull_meV_per_atom": 150}, "notes_on_the_results": {"notes": ["By their coarse meshes of k-points, the list's energies can be several meV off.", "The polarisation is averaged over about 0.1 eV, and is negative since it favours the minority spin.", "The magnetic order is undecided, since the lowest states are too close to rank with confidence. One of them has a net moment of 0.8 μB per formula unit, and the values are for another. Spins are opposed in half of the Co1–Co2 pairs at 2.51 Å and in all of the Co2–Co2 pairs at 2.53 Å.", "This is the lowest state found from 80 collinear starts. The list's distances and energies, per Co, are from rougher runs with fewer k-points, on the structure relaxed from parallel spins. With the two compared states relaxed and with the full k-points, this state lies 17.9 meV per Co below parallel spins. The order that is lowest in the list ends 0.1 meV per Co above this one. The list leaves out further states, from −15.6 up."]}}